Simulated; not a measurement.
{"formula": "Cr2Rh9Ir", "space_group": "P4/mmm", "property": "magnetic moments under pressure", "method": {"name": "r²SCAN, from cells of slightly less and more volume with the shape and atoms relaxed, at 0 K", "program": "dft", "known_error": "In our tests of r²SCAN on three strongly magnetic metals, the net moment's fall with pressure was within 12% of the measured one in two of them, but three times too small in YFe₂, and in 29 crystals whose d ln m/d ln V was 1 or more, another meta-GGA found no magnetic order in half, and typically differed by a factor of two in the rest."}, "notes": ["The values leave out spin–orbit coupling.", "The remaining notes are on the crystal's structure and ground state.", "r²SCAN puts the magnetic metals Cr, Fe and Co too low in energy beside many of their compounds, so one that has been made can seem unstable, most of all where that element is among its competing phases.", "r²SCAN can give a metal moments that are too large, or that the real one lacks, and can choose the wrong order."], "values": {"log_moment_slope_with_log_volume": 2.11, "hydrostatic_bulk_modulus_GPa": 253}, "structure": {"cell": {"a": 3.792, "c": 11.4}, "sites": [["Cr", "2g", 0, 0, 0.337], ["Rh", "1c", 0.5, 0.5, 0], ["Rh", "2e", 0, 0.5, 0.5], ["Rh", "2h", 0.5, 0.5, 0.3333], ["Rh", "4i", 0, 0.5, 0.1672], ["Ir", "1a", 0, 0, 0]], "relaxed_in": "r²SCAN", "starting_structure": "a calculated one from the Alexandria database"}, "ground_state": {"method": "r²SCAN", "program": "dft", "energy_above_hull_meV_per_atom": 11, "magnetic_order": "antiferromagnetic"}, "notes_on_the_results": {"notes": ["With 2% less and more volume (steps of 0.02 in ln V), and the shape and atoms relaxed, in the same magnetic order, the pressure changes by +5.32 and −4.79 GPa, which is a bulk modulus of 253 GPa. Each 1% of volume changes a by 0.33% and c by 0.34%.", "The integral of the spin density's size, which is 0.71 μB per atom, changes by −4.17% when squeezed and by +4.27% when stretched, so d ln m/d ln V is 2.11."]}, "run_times": {"this_property": ["r²SCAN relaxation in a fixed cell, 5 runs (24 atoms, 324 k-points, spin-polarised): from 44 s (1 step) to 95 s (3 steps) on 16 vCPUs (Intel Xeon), summing to 5.3 min."]}}